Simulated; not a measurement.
{"formula": "Zn3Ga2(SeO3)6", "space_group": "P2_1/c", "property": "orbital make-up of the electronic states", "method": {"name": "r²SCAN, with Löwdin's projections of the states", "program": "our DFT code", "known_error": "In our tests on 61 crystals, our DFT code and VASP agreed within 0.05 eV on a centre and 1 point on a share nine times in ten, but another choice of orbitals often changes a share by 10 to 60% of itself, and typically moves a centre by 0.1 eV, or by 0.3 for an early metal's d and 0.7 for a metal's p."}, "notes": ["Our DFT code projects the states on free atoms' orbitals, made orthogonal by Löwdin's method, and our own script averages over energy, so counts and shares are approximate.", "A shell's centre is the mean energy of the middle 80% of its filled states, over all its element's atoms, and its marks are the means around their 10% and 90% points. Its count includes its share of the bonds, so a formally empty shell has one too.", "What a shell has below the lowest energy that is counted, as in the 2s bands of N, O and F, is left out, so its count can be short.", "In our tests against measurement (in arXiv:1505.05245 and arXiv:2007.11150), r²SCAN put the d states of Zn and Cd 1.6 to 3.2 eV too high.", "Energies are from the valence-band top, and states are counted down to −12 eV, or −17 for Zn 3d and Ga 4s. A shell may have gaps between its marks, so its centre is a mean and needn't be a level. Weight in a distant band can pull a mark far out, and the centre too.", "The shares of the highest filled and the lowest empty state are means over any states that are degenerate with them. Those within 0.3 eV can differ, since a flatter band nearby can outweigh that state.", "The rest of the states lies in shells that aren't named, such as most elements' outer s, or in no orbital, as between the atoms. Most metals' empty p shells aren't projected on, so their neighbours' counts and shares take in part of that weight.", "These states are calculated without spin–orbit coupling, which would split Se 4p.", "The remaining notes are on the crystal's structure and ground state.", "The gap in r²SCAN is typically 20 to 30% too narrow, by our tests."], "values": {"filled_shells": {"Zn 3d": {"electrons_per_atom": 9.9, "centre_eV": -4.5, "lower_mark_eV": -5.8, "upper_mark_eV": -2.7}, "Ga 4s": {"electrons_per_atom": 0.5, "centre_eV": -6.81, "lower_mark_eV": -10.6, "upper_mark_eV": -3.2}, "Ga 4p": {"electrons_per_atom": 0.8, "centre_eV": -4.74, "lower_mark_eV": -8.6, "upper_mark_eV": -2.0}, "Se 4p": {"electrons_per_atom": 2.1, "centre_eV": -4.89, "lower_mark_eV": -6.9, "upper_mark_eV": -1.3}, "O 2p": {"electrons_per_atom": 4.9, "centre_eV": -2.93, "lower_mark_eV": -6.7, "upper_mark_eV": -0.7}}, "shares_within_0.3_eV_of_the_valence_band_top_percent": {"O 2p": 75, "Se 4p": 9, "Zn 3d": 5, "the rest": 11}, "shares_within_0.3_eV_of_the_conduction_band_bottom_percent": {"Se 4p": 49, "O 2p": 22, "Ga 4s": 3, "Ga 4p": 1, "the rest": 25}, "shares_of_the_highest_filled_state_percent": {"O 2p": 73, "Se 4p": 12, "Zn 3d": 2, "the rest": 13}, "shares_of_the_lowest_empty_state_percent": {"Se 4p": 56, "O 2p": 24, "Ga 4s": 1, "the rest": 19}}, "structure": {"cell": {"a": 12.329, "b": 8.303, "c": 7.668, "beta": 96.14}, "sites": [["Zn", "2a", 0, 0, 0], ["Zn", "4e", 0.1248, 0.1004, 0.3822], ["Ga", "4e", 0.3293, 0.5054, 0.1401], ["Se", "4e", 0.1057, 0.6805, 0.1839], ["Se", "4e", 0.2827, 0.0974, 0.0531], ["Se", "4e", 0.4549, 0.6969, 0.8647], ["O", "4e", 0.0017, 0.7404, 0.5423], ["O", "4e", 0.0242, 0.5262, 0.2392], ["O", "4e", 0.1668, 0.0399, 0.1401], ["O", "4e", 0.1805, 0.5886, 0.034], ["O", "4e", 0.2501, 0.0227, 0.8492], ["O", "4e", 0.2544, 0.1998, 0.517], ["O", "4e", 0.3661, 0.7306, 0.1974], ["O", "4e", 0.3846, 0.5288, 0.9151], ["O", "4e", 0.4517, 0.1079, 0.7563]], "relaxed_in": "r²SCAN", "starting_structure": "a guess, made by putting other elements into another crystal's structure, and relaxing or resizing it with learned potentials"}, "ground_state": {"method": "r²SCAN", "program": "our DFT code", "energy_above_hull_meV_per_atom": 0, "magnetic_order": "none"}, "run_times": {"this_property": ["Our DFT code, r²SCAN single point with density of states (58 atoms, 36 k-points, 280-point k-mesh for the density of states): 5.9 min on 16 vCPUs (Intel Xeon)."]}}